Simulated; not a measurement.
{"formula": "HgCdTe2", "space_group": "Cm", "property": "point defect", "of": {"defect": "Te vacancy", "site": ["Te", "2a", 0.4376, 0, 0.812]}, "method": {"name": "DD-RSH-CAM supercell at one k-point, with the atoms held where r²SCAN+rVV10 left them after a search in PBEsol, and corrected for its size", "program": "VASP 6.6.1, with our DFT code for the band gap and the permittivities, and pydefect 0.10.1 for the correction", "known_error": "Seven anion vacancies' levels were 0.2 eV from measured ones on average."}, "notes": ["Those differ slightly, which adds to the error of any difference between the runs, and can by itself fail a check.", "Only the nearest neighbours are listed, so longer bonds may be left out.", "The remaining notes are on the crystal's structure and ground state.", "The ground state's two gaps alone don't show whether spin–orbit coupling has inverted the bands.", "With spin–orbit coupling a gap in r²SCAN+rVV10 is usually too narrow, unless the bands are inverted, so it needn't be nearer the real one than the gap without."], "caution": "Some of these results are doubtful; see the notes after them.", "structure": {"cell": {"a": 15.299, "b": 4.614, "c": 7.979, "beta": 100.05}, "sites": [["Hg", "2a", 0, 0, 0], ["Hg", "2a", 0.25, 0, 0.7497], ["Cd", "2a", 0.5001, 0, 0.4996], ["Cd", "2a", 0.7501, 0, 0.2491], ["Te", "2a", 0.1878, 0, 0.0629], ["Te", "2a", 0.4376, 0, 0.812], ["Te", "2a", 0.6872, 0, 0.5613], ["Te", "2a", 0.9374, 0, 0.3134]], "relaxed_in": "r²SCAN+rVV10", "starting_structure": "a calculated one from the Alexandria database"}, "values": {"host_band_gap_eV": 0.97, "stable_charges": [2, 0], "further_charges_may_be_stable": true, "transition_levels": [{"charges": "+2/0", "above_valence_band_eV": 0.64, "below_conduction_band_eV": 0.33}]}, "ground_state": {"method": "r²SCAN+rVV10", "program": "our DFT code", "energy_above_hull_meV_per_atom": 5, "magnetic_order": "none"}, "notes_on_the_results": {"notes": ["Charges from +2 to 0 were calculated, in a supercell of 48 atoms whose images lie 12.2 Å apart. There, at one mean-value k-point, away from Γ, VASP relaxed ten defect structures with PBEsol, and then, with r²SCAN+rVV10, the best at each charge that the defect held. A relaxation stops, often at its first step in the second functional, once it is predicted to gain under 4 meV more in the first or 8 meV in the second, and that gain is counted. One that runs out of steps may have up to 50 meV left. The size correction (after Kumagai and Oba) uses a static permittivity taken as 13.8 to 15.3 by axis. In our DFT code's perturbation theory with r²SCAN a polar vibration is too near zero in frequency to fix the permittivity, and that vibration is taken as real and very soft. That functional gives this crystal a direct gap of only 0.35 eV, so the permittivity is a rough one, from a coarse k-mesh that avoids the points of high symmetry. Of three sites it is on the one that is lowest at a charge of +2, by 0.12 and 0.29 eV in PBEsol. Its other charges were started only there, and on another site its levels may differ. Of the four sites that Te has, only three were calculated.", "VASP then ran DD-RSH-CAM on two of the defect's structures and on the perfect cell, with the atoms held. Those are the states that were stable in r²SCAN or might become so, and the hybrid hasn't tested any other charge. The valence-band top is the perfect cell's highest level, moved by r²SCAN's step from its k-point to the true top, and the gap of 1.0 eV is DD-RSH-CAM's by our DFT code. These values leave out spin–orbit coupling, which narrows the ground state's gap by 0.25 eV. DD-RSH-CAM's share of exact exchange falls from 100% at short range to 9% at long range, which is the inverse of the crystal's electronic permittivity, and is half way between at 0.4 Å.", "As the Fermi level rises through the gap, the defect's charge goes from +2 to 0. (+2/0) lies 0.64 eV above the valence-band top and 0.33 eV below the conduction-band bottom. It takes more than one electron at once (negative U), and there the charge +1 lies 0.31 eV higher by a hydrogen-like estimate. No negative state was found to be stable in the gap.", "Counting from the valence-band top, the study from r²SCAN+rVV10's energies, in HSE06's gap of 0.7 eV, has (+2/0) at 0.39 eV. That puts (+2/0) 0.34 eV below HSE06's conduction-band bottom.", "At a charge of +2, its nearest Cd (at first 2.82 Å away) moves about 0.65 Å outwards, and its 3 nearest Hg (at first 2.83 Å away) move about 0.7 Å outwards. At a charge of 0, one Hg atom nearby moves 1.8 Å towards the site, and then has 1 Cd at 2.86 Å and 2 Te at 3.42 Å.", "No run was made at a negative charge, since the search stops where PBEsol shows no level of the defect's own for more electrons, so such a state isn't ruled out.", "Another form of this crystal is 1 meV per atom lower, so this one may be unstable to a distortion that this supercell can't hold.", "The remaining notes are on the crystal's structure and ground state.", "In r²SCAN+rVV10, a gap as narrow as this crystal's is often half the real one, or less."]}, "run_times": {"this_property": ["Our DFT code, r²SCAN DFPT permittivity and Born charges with their ground state (8 atoms, 128 k-points, 507-point k-mesh for the density and further k-points of its own for the field's response): 1.9 min on 16 vCPUs (AMD EPYC).", "Our DFT code, RPA@r²SCAN dielectric matrix at one q-point with its ground state (8 atoms, 3 k-points, 1,157 empty bands, 150 eV screening cutoff): 44 s on 16 vCPUs (AMD EPYC).", "Our DFT code, DD-RSH-CAM single point (8 atoms, 64 k-points): 5.0 min on 16 vCPUs (AMD EPYC).", "Our DFT code, r²SCAN single point, 2 runs (8 atoms): 9 s (36 k-points) and 19 s (128 k-points) on 4 vCPUs (AMD EPYC).", "Our DFT code, r²SCAN single point with band energies (8 atoms, 80 k-points, bands at 141 k-points): 17 s on 16 vCPUs (AMD EPYC).", "Our DFT code, r²SCAN single point with band energies, 3 runs (8 atoms, 80 k-points): from 10 s (bands at 5 k-points) to 19 s (bands at 4 k-points) on 4 vCPUs (AMD EPYC), summing to 39 s.", "Our DFT code, HSE06 single point (8 atoms, 64 k-points): 2.7 min on 16 vCPUs (AMD EPYC).", "Our DFT code, r²SCAN DFPT permittivity and Born charges with their ground state (8 atoms, 36 k-points): 2.2 min on 16 vCPUs (AMD EPYC).", "Our DFT code, r²SCAN DFPT Γ-point phonons with their ground state (8 atoms, 36 k-points): 10 min on 16 vCPUs (AMD EPYC).", "pydefect, finite-size charge corrections, 9 runs: 2 to 3 s each on 4 vCPUs, summing to 24 s.", "Its runs, timed or not, include those on the perfect crystal, and the semilocal search for the defect's structures."]}}